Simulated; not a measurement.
{"formula": "Y2Pt4GeSi3", "space_group": "P-4m2", "property": "Bader charges", "method": {"name": "r²SCAN, with Bader's analysis of the density", "program": "our DFT code", "known_error": "In our tests on over 100 crystals, our DFT code's and VASP's mean charges of an element differed by 0.01 e in the median, and by about 0.3 e at most, in perchlorates, where our DFT code's match a calculation with all the electrons."}, "notes": ["Sites are numbered by element in the order of the structure's list, and are given only where an element's atoms differ by 0.05 e or more.", "A Bader charge is not an oxidation state: in a salt it's usually smaller, and in an alloy it also counts how the atoms share the space.", "Our own script averages the atoms' charges, and gives any maximum of the density on a bond between two like atoms of a non-metal or metalloid to those atoms.", "Electrons between the atoms, as in an electride, count as an atom's unless the density has a maximum there.", "The values leave out spin–orbit coupling."], "structure": {"cell": {"a": 4.211, "c": 9.846}, "sites": [["Y", "2g", 0, 0.5, 0.2513], ["Pt", "1a", 0, 0, 0], ["Pt", "1b", 0.5, 0.5, 0], ["Pt", "2g", 0, 0.5, 0.6286], ["Ge", "1c", 0.5, 0.5, 0.5], ["Si", "1d", 0, 0, 0.5], ["Si", "2g", 0, 0.5, 0.8693]], "relaxed_in": "r²SCAN", "starting_structure": "a calculated one from the Alexandria database"}, "values": {"mean_charges_e": {"Y": 1.82, "Pt": -1.67, "Ge": 0.37, "Si": 0.89}, "charges_of_unlike_sites_e": {"Pt1": -1.38, "Pt2": -1.38, "Pt3": -1.96, "Si1": 0.83, "Si2": 0.92}, "mean_basin_volumes_Å3": {"Y": 15.0, "Pt": 23.6, "Ge": 14.3, "Si": 12.0}}, "ground_state": {"method": "r²SCAN", "program": "our DFT code", "energy_above_hull_meV_per_atom": 8, "magnetic_order": "none"}, "run_times": {"this_property": ["Our DFT code, r²SCAN single point with Bader charges (10 atoms, 486 k-points): 47 s on 4 vCPUs (AMD EPYC)."]}}